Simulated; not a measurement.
{"formula": "HfFeCo2B", "space_group": "P4/mmm", "property": "relaxed structure and formation energy", "method": {"name": "r²SCAN", "program": "dft", "known_error": "On magnetic metals in our tests, it missed measured formation enthalpies by 0.08 eV per atom and volumes by 2% on average. Its competing phases and elements may have used any of our builds. Put on one zero, their energies agreed within 0.13 meV per atom in nine of ten, but about one magnetic run in fifty ended in another state."}, "notes": ["A learned potential took the relaxation's first steps, and DFT finished it. No distortion of lower symmetry was looked for, except any that an order of spins or orbitals brings, so the crystal may be unstable against one.", "The values with spin–orbit coupling rest on a further run, with no atom moved and the spins started along c. All the others leave it out.", "The hull is built from a list of measured and predicted phases of these elements, in the same method. Most of those were relaxed by a learned potential and then loosely by DFT, which in a few left the potential's cell as it was.", "In our tests the cohesive energies of 22 transition metals missed by 0.4 eV per atom on average, and a compound carries its elements' errors in proportion.", "The states at the Fermi level are averaged over about 0.1 eV.", "Our list of phases has no other structure of this formula, so none was compared.", "r²SCAN puts the magnetic metals Cr, Fe and Co too low in energy beside many of their compounds, so one that has been made can seem unstable, most of all where that element is among its competing phases. In our tests, the formation energies of CoSb, Co₂P, Zr₂Co, HfCo₂, FeGe, FeSi and Cr₃Si lay about 0.1 to 0.2 eV per atom above measured ones, but those of Pt's alloys with Cr or Fe (CrPt₃, FePt, FePt₃ and Fe₃Pt) lay about as far below.", "r²SCAN can give a metal moments that are too large, or that the real one lacks, and can choose the wrong order."], "caution": "Some of these results are doubtful; see the notes after them.", "values": {"formation_energy_eV_per_atom": -0.229, "energy_above_hull_meV_per_atom": 269, "cohesive_energy_eV_per_atom": 5.56, "band_gap_eV": 0.0, "states_at_fermi_level_per_eV_per_atom": 0.46, "unenhanced_sommerfeld_coefficient_mJ_per_K2_per_mol_of_atoms": 1.07, "density_g_per_cm3": 10.63, "volume_Å3_per_atom": 11.35, "magnetic_order": "ferromagnetic", "kind_of_order_is_decided_in_this_method": false, "net_moment_μB_per_formula_unit": 1.39, "formation_energy_with_spin_orbit_eV_per_atom": -0.232, "band_gap_with_spin_orbit_eV": 0.0, "states_at_fermi_level_with_spin_orbit_per_eV_per_atom": 0.44, "dimensions_of_bonding": 3, "is_polar": false, "nearest_neighbours_Å": {"Co–B": 1.91, "Fe–B": 1.94, "Hf–Fe": 2.7}, "neighbours": {"Hf": "4 Fe at 2.70 Å and 8 Co at 2.72 Å [cuboctahedron]", "Fe": "2 B at 1.94 Å (180° apart), 4 Hf at 2.70 Å and 8 Co at 2.72 Å", "Co": "2 B at 1.91 Å (180° apart), 4 Co at 2.70 Å, 4 Hf at 2.72 Å and 4 Fe at 2.72 Å", "B": "4 Co at 1.91 Å and 2 Fe at 1.94 Å [BCo₄Fe₂ octahedron]"}, "shortest_distances_of_other_pairs_Å": {"Hf–Hf": 3.83, "Fe–Fe": 3.83}, "lowest_mixture_of_other_formulas": [{"formula": "FeCo", "space_group": "Pm-3m", "share_of_atoms": 0.4, "formation_energy_eV_per_atom": -0.219, "structure_is_from": "the Materials Project"}, {"formula": "HfB2", "space_group": "P6/mmm", "share_of_atoms": 0.3, "formation_energy_eV_per_atom": -1.07, "structure_is_from": "the Materials Project"}, {"formula": "Hf6Co23", "space_group": "Fm-3m", "share_of_atoms": 0.171, "formation_energy_eV_per_atom": -0.211, "structure_is_from": "the Materials Project"}, {"formula": "HfCo", "space_group": "Pm-3m", "share_of_atoms": 0.129, "formation_energy_eV_per_atom": -0.412, "structure_is_from": "the Materials Project"}], "energy_above_that_mixture_meV_per_atom": 269}, "structure": {"cell": {"a": 3.825, "c": 3.877}, "sites": [["Hf", "1a", 0, 0, 0], ["Fe", "1c", 0.5, 0.5, 0], ["Co", "2e", 0, 0.5, 0.5], ["B", "1d", 0.5, 0.5, 0.5]], "relaxed_in": "r²SCAN", "before_relaxation": {"source": "a calculated one from the Alexandria database", "space_group": "P4/mmm", "cell": {"a": 3.843, "c": 3.895}, "sites": [["Hf", "1a", 0, 0, 0], ["Fe", "1c", 0.5, 0.5, 0], ["Co", "2e", 0, 0.5, 0.5], ["B", "1d", 0.5, 0.5, 0.5]]}}, "notes_on_the_results": {"notes": ["Another state ties with parallel spins, which are shown by convention.", "The formation energy is relative to hcp Hf, ferromagnetic bcc Fe, ferromagnetic fcc Co (lower in r²SCAN than its usual form) and α-rhombohedral B.", "The magnetic order is undecided, since the lowest states are too close to rank with confidence."]}, "run_times": {"relaxation_and_ground_state": ["The learned potential PET-OMat, first guess at the structure, which DFT may not use (5 atoms): 6 s on 4 vCPUs (Intel Xeon).", "r²SCAN single point, 21 runs: from 8 s (5 atoms, 700 k-points, light settings) to 55 s (10 atoms, 350 k-points, spin-polarised, light settings) on 4 vCPUs (Intel Xeon), summing to 10 min.", "r²SCAN single point, 4 runs (spin-polarised): from 9 s (10 atoms, 7×7×7 k-mesh, light settings) to 27 s (10 atoms, 9×9×9 k-mesh) on 16 vCPUs, summing to 71 s.", "r²SCAN relaxation, 3 runs (5 atoms, spin-polarised): from 31 s (640 k-points, 6 steps) to 40 s (588 k-points, 9 steps) on 4 vCPUs (Intel Xeon), summing to 1.8 min.", "r²SCAN relaxation, 3 runs (spin-polarised): from 9 s (10 atoms, 384 k-points, 6 steps) to 18 s (10 atoms, 7×7×7 k-mesh, 8 steps) on 16 vCPUs (AMD EPYC), summing to 40 s.", "r²SCAN single point, 3 runs (5 atoms, spin-polarised, light settings): from 43 s (700 k-points) to 53 s (768 k-points) on 4 vCPUs (Intel Xeon), summing to 2.4 min.", "r²SCAN single point with band energies (5 atoms, 1,568 k-points, bands at 322 k-points, spin-polarised): 7 s on 16 vCPUs (AMD EPYC).", "r²SCAN single point with density of states (5 atoms, 384 k-points, 3,072-point k-mesh for the density of states, spin-polarised): 32 s on 4 vCPUs (Intel Xeon).", "r²SCAN+SOC single point with density of states (5 atoms, 384 k-points, 3,072-point k-mesh for the density of states): 14 s on 16 vCPUs (AMD EPYC).", "Together these used 95 vCPU-minutes."]}}